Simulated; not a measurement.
{"material": "amorphous LaTaO₄ on GaN", "family": "amorphous insulators on GaN and silicon carbide", "design": {"channel": "GaN", "host": "Ta", "guest": "La", "share": 0.5, "nitrogen": 0}, "what": "one periodic stack of amorphous LaTaO₄ and GaN(0001), with two interfaces", "formula": "Ga120La17Ta17H18N120O77", "method": "Quenched from the melt with the learned potential PET-MAD, and partly relaxed in r²SCAN with the channel's inner planes held. The barriers use this stack's line-up, HSE06 edges for the channel, and dielectric-dependent PBE0 edges for the vibrating glass. The channel is two mirrored halves, whose backs are capped with hydrogen and face each other across a gap.", "check_against_measurements": {"summary": "Barriers for holes were compared with 18 photoemission values from three groups, mostly of simple oxides on GaN. A change of insulator within one group's values was 0.63 eV off, against 1.03 eV for predicting no change, but among the metal oxides alone it was hardly better than predicting no change. Barriers for electrons failed the same check (1.6 eV off, no better than no change), and oxynitrides, the interface's own dipole and the other properties are unchecked.", "properties": {"barrier for holes": {"bar": "missed, with an error in a change of 0.63 eV, where 0.5 was allowed and predicting no change gives 1.03", "least_change_taken_as_resolved": "0.65 eV"}}, "failed": {"barrier for electrons": "an error in a change of 1.63 eV, against a bar of 0.50 and 1.60 for predicting no change"}}, "known_limit": "Against 12 measured cases on GaN and SiC, ten of this method's conduction edges were within about 0.8 eV, as often high as low. MgO's was about 3 eV too low, and that of an oxide of Al and Ti 1.5 eV too high. So a change in the barrier for electrons between insulators was no better than predicting none.", "caveats": ["By our own rule, a cell is partly crystallised if its cations' strongest Bragg peak is over half a perfect crystal's. Glassy ones have 0.15 to 0.4 of it, and some lie between.", "The hybrid's gaps of these glasses can miss those of real films by about 2 eV either way. Silica's is 9.9 eV against a measured 8.9 (Afanas'ev and Stesmans, 2000), and MgO's barriers on GaN are 2.3 eV for holes and 0.1 for electrons, against a measured 1.2 and 2.8 (Supardan and colleagues, 2019)."], "against_photoemission": "This very pair wasn't compared. In the check's La₂O₃ on GaN, the barrier for holes is 0.97 eV below one group's measured value. In the check's Ta₂O₅ on GaN, the insulator's conduction edge over the channel's valence edge is 0.78 eV above one group's measured value, and the barrier for holes is 0.44 eV above one group's measured value. This design may miss by another amount.", "quench_ps": 13.8, "partly_crystallised": false, "strongest_bragg_peak_of_the_cations": 0.268, "barriers_ev": {"electrons": 2.178, "holes": 0.461}, "r2scan_gap_at_one_k_point_ev": 2.304, "largest_force_left_ev_angstrom": 0.361, "structure_from_learned_potential": {"lattice_angstrom": [[9.567, 5.524, 0.0], [-9.567, 5.524, 0.0], [0.0, 0.0, 46.757]], "sites_fractional": [["Ga", 0.0001, 0.5036, 0.6009], ["Ga", 0.1595, 0.8337, 0.5961], ["Ga", 0.9942, 0.0018, 0.599], ["Ga", 0.1648, 0.3333, 0.6009], ["Ga", 0.3324, 0.6658, 0.5978], ["Ga", 0.3283, 0.1622, 0.6021], ["Ga", 0.4969, 0.4995, 0.5993], ["Ga", 0.6629, 0.8352, 0.595], ["Ga", 0.4933, 0.9948, 0.6], ["Ga", 0.6654, 0.3357, 0.6008], ["Ga", 0.8313, 0.6675, 0.5982], ["Ga", 0.8309, 0.1704, 0.5994], ["N", 0.1633, 0.6672, 0.5858], ["N", 0.3304, 0.0002, 0.586], ["N", 0.1659, 0.1668, 0.5873], ["N", 0.3303, 0.4946, 0.5857], ["N", 0.4954, 0.8346, 0.5844], ["N", 0.4957, 0.3291, 0.5877], ["N", 0.6637, 0.6658, 0.5856], ["N", 0.8307, 0.0054, 0.5849], ["N", 0.6608, 0.1658, 0.5879], ["N", 0.8319, 0.4995, 0.5862], ["N", 0.9928, 0.8358, 0.585], ["N", 0.9997, 0.3367, 0.5869], ["Ga", 0.1658, 0.6659, 0.5441], ["Ga", 0.3337, 0.001, 0.5443], ["Ga", 0.1675, 0.1672, 0.545], ["Ga", 0.3328, 0.4985, 0.5442], ["Ga", 0.4987, 0.8338, 0.5433], ["Ga", 0.4992, 0.332, 0.5451], ["Ga", 0.6662, 0.6658, 0.5438], ["Ga", 0.8339, 0.0016, 0.5436], ["Ga", 0.6658, 0.1665, 0.5449], ["Ga", 0.8335, 0.4994, 0.5444], ["Ga", 0.9986, 0.8339, 0.5435], ["Ga", 0.0006, 0.3342, 0.5448], ["N", 0.0, 0.5, 0.5308], ["N", 0.1667, 0.8333, 0.5308], ["N", 0.0, 0.0, 0.5308], ["N", 0.1667, 0.3333, 0.5308], ["N", 0.3333, 0.6667, 0.5308], ["N", 0.3333, 0.1667, 0.5308], ["N", 0.5, 0.5, 0.5308], ["N", 0.6667, 0.8333, 0.5308], ["N", 0.5, 0.0, 0.5308], ["N", 0.6667, 0.3333, 0.5308], ["N", 0.8333, 0.6667, 0.5308], ["N", 0.8333, 0.1667, 0.5308], ["Ga", 0.0, 0.5, 0.489], ["Ga", 0.1667, 0.8333, 0.489], ["Ga", 0.0, 0.0, 0.489], ["Ga", 0.1667, 0.3333, 0.489], ["Ga", 0.3333, 0.6667, 0.489], ["Ga", 0.3333, 0.1667, 0.489], ["Ga", 0.5, 0.5, 0.489], ["Ga", 0.6667, 0.8333, 0.489], ["Ga", 0.5, 0.0, 0.489], ["Ga", 0.6667, 0.3333, 0.489], ["Ga", 0.8333, 0.6667, 0.489], ["Ga", 0.8333, 0.1667, 0.489], ["N", 0.1667, 0.6667, 0.4753], ["N", 0.3333, 1.0, 0.4753], ["N", 0.1667, 0.1667, 0.4753], ["N", 0.3333, 0.5, 0.4753], ["N", 0.5, 0.8333, 0.4753], ["N", 0.5, 0.3333, 0.4753], ["N", 0.6667, 0.6667, 0.4753], ["N", 0.8333, 1.0, 0.4753], ["N", 0.6667, 0.1667, 0.4753], ["N", 0.8333, 0.5, 0.4753], ["N", 0.0, 0.8333, 0.4753], ["N", 1.0, 0.3333, 0.4753], ["Ga", 0.1667, 0.6667, 0.4334], ["Ga", 0.3333, 1.0, 0.4334], ["Ga", 0.1667, 0.1667, 0.4334], ["Ga", 0.3333, 0.5, 0.4334], ["Ga", 0.5, 0.8333, 0.4334], ["Ga", 0.5, 0.3333, 0.4334], ["Ga", 0.6667, 0.6667, 0.4334], ["Ga", 0.8333, 1.0, 0.4334], ["Ga", 0.6667, 0.1667, 0.4334], ["Ga", 0.8333, 0.5, 0.4334], ["Ga", 0.0, 0.8333, 0.4334], ["Ga", 1.0, 0.3333, 0.4334], ["N", 0.0, 0.5, 0.4197], ["N", 0.1667, 0.8333, 0.4197], ["N", 0.0, 0.0, 0.4197], ["N", 0.1667, 0.3333, 0.4197], ["N", 0.3333, 0.6667, 0.4197], ["N", 0.3333, 0.1667, 0.4197], ["N", 0.5, 0.5, 0.4197], ["N", 0.6667, 0.8333, 0.4197], ["N", 0.5, 0.0, 0.4197], ["N", 0.6667, 0.3333, 0.4197], ["N", 0.8333, 0.6667, 0.4197], ["N", 0.8333, 0.1667, 0.4197], ["Ga", 0.0, 0.5, 0.3779], ["Ga", 0.1667, 0.8333, 0.3779], ["Ga", 0.0, 0.0, 0.3779], ["Ga", 0.1667, 0.3333, 0.3779], ["Ga", 0.3333, 0.6667, 0.3779], ["Ga", 0.3333, 0.1667, 0.3779], ["Ga", 0.5, 0.5, 0.3779], ["Ga", 0.6667, 0.8333, 0.3779], ["Ga", 0.5, 0.0, 0.3779], ["Ga", 0.6667, 0.3333, 0.3779], ["Ga", 0.8333, 0.6667, 0.3779], ["Ga", 0.8333, 0.1667, 0.3779], ["N", 0.1667, 0.6667, 0.3642], ["N", 0.3333, 1.0, 0.3642], ["N", 0.1667, 0.1667, 0.3642], ["N", 0.3333, 0.5, 0.3642], ["N", 0.5, 0.8333, 0.3642], ["N", 0.5, 0.3333, 0.3642], ["N", 0.6667, 0.6667, 0.3642], ["N", 0.8333, 1.0, 0.3642], ["N", 0.6667, 0.1667, 0.3642], ["N", 0.8333, 0.5, 0.3642], ["N", 0.0, 0.8333, 0.3642], ["N", 1.0, 0.3333, 0.3642], ["H", 0.3333, 1.0, 0.3424], ["H", 0.1667, 0.1667, 0.3424], ["H", 0.3333, 0.5, 0.3424], ["H", 0.5, 0.8333, 0.3424], ["H", 0.6667, 0.6667, 0.3424], ["H", 0.6667, 0.1667, 0.3424], ["H", 0.8333, 0.5, 0.3424], ["H", 0.0, 0.8333, 0.3424], ["H", 1.0, 0.3333, 0.3424], ["Ga", 0.9994, 0.497, 0.0003], ["Ga", 0.1621, 0.8256, 0.9984], ["Ga", 0.9994, 0.9984, 0.9991], ["Ga", 0.1649, 0.3294, 0.0029], ["Ga", 0.3308, 0.6634, 0.0005], ["Ga", 0.3321, 0.1616, 0.998], ["Ga", 0.4961, 0.4982, 0.0019], ["Ga", 0.6693, 0.8318, 0.9987], ["Ga", 0.4982, 0.9951, 0.0002], ["Ga", 0.6661, 0.3326, 0.0035], ["Ga", 0.8331, 0.6634, 0.001], ["Ga", 0.8326, 0.165, 0.0025], ["N", 0.1657, 0.6635, 0.0138], ["N", 0.3306, 0.9929, 0.0127], ["N", 0.1663, 0.1621, 0.0134], ["N", 0.3308, 0.4983, 0.0151], ["N", 0.501, 0.83, 0.0125], ["N", 0.4964, 0.3305, 0.0137], ["N", 0.6661, 0.6642, 0.0134], ["N", 0.8329, 0.9976, 0.0138], ["N", 0.6624, 0.162, 0.0145], ["N", 0.8341, 0.4992, 0.0146], ["N", 0.9993, 0.8318, 0.0133], ["N", 0.9989, 0.3321, 0.0146], ["Ga", 0.1667, 0.6668, 0.0555], ["Ga", 0.3327, 0.9989, 0.0549], ["Ga", 0.1668, 0.1652, 0.0554], ["Ga", 0.3331, 0.5003, 0.0564], ["Ga", 0.5006, 0.833, 0.0552], ["Ga", 0.4985, 0.3324, 0.0557], ["Ga", 0.667, 0.6668, 0.0555], ["Ga", 0.8336, 0.9991, 0.0556], ["Ga", 0.6657, 0.1654, 0.0562], ["Ga", 0.8342, 0.5006, 0.0562], ["Ga", 0.0006, 0.8337, 0.0552], ["Ga", 1.0, 0.3338, 0.0562], ["N", 0.0, 0.5, 0.0692], ["N", 0.1667, 0.8333, 0.0692], ["N", 0.0, 0.0, 0.0692], ["N", 0.1667, 0.3333, 0.0692], ["N", 0.3333, 0.6667, 0.0692], ["N", 0.3333, 0.1667, 0.0692], ["N", 0.5, 0.5, 0.0692], ["N", 0.6667, 0.8333, 0.0692], ["N", 0.5, 0.0, 0.0692], ["N", 0.6667, 0.3333, 0.0692], ["N", 0.8333, 0.6667, 0.0692], ["N", 0.8333, 0.1667, 0.0692], ["Ga", 0.0, 0.5, 0.1111], ["Ga", 0.1667, 0.8333, 0.1111], ["Ga", 0.0, 0.0, 0.1111], ["Ga", 0.1667, 0.3333, 0.1111], ["Ga", 0.3333, 0.6667, 0.1111], ["Ga", 0.3333, 0.1667, 0.1111], ["Ga", 0.5, 0.5, 0.1111], ["Ga", 0.6667, 0.8333, 0.1111], ["Ga", 0.5, 0.0, 0.1111], ["Ga", 0.6667, 0.3333, 0.1111], ["Ga", 0.8333, 0.6667, 0.1111], ["Ga", 0.8333, 0.1667, 0.1111], ["N", 0.1667, 0.6667, 0.1248], ["N", 0.3333, 1.0, 0.1248], ["N", 0.1667, 0.1667, 0.1248], ["N", 0.3333, 0.5, 0.1248], ["N", 0.5, 0.8333, 0.1248], ["N", 0.5, 0.3333, 0.1248], ["N", 0.6667, 0.6667, 0.1248], ["N", 0.8333, 1.0, 0.1248], ["N", 0.6667, 0.1667, 0.1248], ["N", 0.8333, 0.5, 0.1248], ["N", 0.0, 0.8333, 0.1248], ["N", 1.0, 0.3333, 0.1248], ["Ga", 0.1667, 0.6667, 0.1666], ["Ga", 0.3333, 1.0, 0.1666], ["Ga", 0.1667, 0.1667, 0.1666], ["Ga", 0.3333, 0.5, 0.1666], ["Ga", 0.5, 0.8333, 0.1666], ["Ga", 0.5, 0.3333, 0.1666], ["Ga", 0.6667, 0.6667, 0.1666], ["Ga", 0.8333, 1.0, 0.1666], ["Ga", 0.6667, 0.1667, 0.1666], ["Ga", 0.8333, 0.5, 0.1666], ["Ga", 0.0, 0.8333, 0.1666], ["Ga", 1.0, 0.3333, 0.1666], ["N", 0.0, 0.5, 0.1803], ["N", 0.1667, 0.8333, 0.1803], ["N", 0.0, 0.0, 0.1803], ["N", 0.1667, 0.3333, 0.1803], ["N", 0.3333, 0.6667, 0.1803], ["N", 0.3333, 0.1667, 0.1803], ["N", 0.5, 0.5, 0.1803], ["N", 0.6667, 0.8333, 0.1803], ["N", 0.5, 0.0, 0.1803], ["N", 0.6667, 0.3333, 0.1803], ["N", 0.8333, 0.6667, 0.1803], ["N", 0.8333, 0.1667, 0.1803], ["Ga", 0.0, 0.5, 0.2222], ["Ga", 0.1667, 0.8333, 0.2222], ["Ga", 0.0, 0.0, 0.2222], ["Ga", 0.1667, 0.3333, 0.2222], ["Ga", 0.3333, 0.6667, 0.2222], ["Ga", 0.3333, 0.1667, 0.2222], ["Ga", 0.5, 0.5, 0.2222], ["Ga", 0.6667, 0.8333, 0.2222], ["Ga", 0.5, 0.0, 0.2222], ["Ga", 0.6667, 0.3333, 0.2222], ["Ga", 0.8333, 0.6667, 0.2222], ["Ga", 0.8333, 0.1667, 0.2222], ["N", 0.1667, 0.6667, 0.2359], ["N", 0.3333, 1.0, 0.2359], ["N", 0.1667, 0.1667, 0.2359], ["N", 0.3333, 0.5, 0.2359], ["N", 0.5, 0.8333, 0.2359], ["N", 0.5, 0.3333, 0.2359], ["N", 0.6667, 0.6667, 0.2359], ["N", 0.8333, 1.0, 0.2359], ["N", 0.6667, 0.1667, 0.2359], ["N", 0.8333, 0.5, 0.2359], ["N", 0.0, 0.8333, 0.2359], ["N", 1.0, 0.3333, 0.2359], ["H", 0.3333, 1.0, 0.2577], ["H", 0.1667, 0.1667, 0.2577], ["H", 0.3333, 0.5, 0.2577], ["H", 0.5, 0.8333, 0.2577], ["H", 0.6667, 0.6667, 0.2577], ["H", 0.6667, 0.1667, 0.2577], ["H", 0.8333, 0.5, 0.2577], ["H", 0.0, 0.8333, 0.2577], ["H", 1.0, 0.3333, 0.2577], ["O", 0.4147, 0.6188, 0.9073], ["O", 0.3379, 0.1432, 0.9598], ["O", 0.6203, 0.8499, 0.8649], ["La", 0.9538, 0.9453, 0.7268], ["Ta", 0.6648, 0.5146, 0.6636], ["Ta", 0.0029, 0.7068, 0.6648], ["O", 0.5654, 0.4118, 0.694], ["O", 0.0928, 0.826, 0.7437], ["La", 0.7218, 0.3034, 0.8709], ["La", 0.6108, 0.6057, 0.857], ["Ta", 0.9886, 0.1669, 0.6621], ["O", 0.104, 0.1924, 0.8825], ["O", 0.7609, 0.1601, 0.911], ["O", 0.7689, 0.5106, 0.8405], ["O", 0.3057, 0.4527, 0.7077], ["O", 0.0687, 0.5474, 0.8022], ["O", 0.822, 0.4914, 0.9137], ["O", 0.341, 0.6448, 0.635], ["O", 0.1208, 0.0861, 0.8283], ["Ta", 0.0728, 0.6758, 0.7665], ["Ta", 0.6461, 0.9847, 0.8371], ["O", 0.5507, 0.6333, 0.8119], ["O", 0.9898, 0.3393, 0.6844], ["La", 0.5038, 0.6719, 0.7323], ["La", 0.7762, 0.7821, 0.794], ["La", 0.3566, 0.988, 0.7487], ["O", 0.4562, 0.9722, 0.6401], ["O", 0.3287, 0.6446, 0.9607], ["O", 0.1428, 0.2915, 0.792], ["O", 0.522, 0.0018, 0.9581], ["O", 0.2773, 0.0796, 0.8781], ["O", 0.1665, 0.3372, 0.9631], ["Ta", 0.2549, 0.6355, 0.8923], ["Ta", 0.3109, 0.4867, 0.9414], ["La", 0.2941, 0.9819, 0.9282], ["O", 0.2628, 0.7863, 0.7773], ["O", 0.9241, 0.6598, 0.7917], ["O", 0.0005, 0.5163, 0.6413], ["Ta", 0.1599, 0.1269, 0.7885], ["O", 0.9564, 0.4435, 0.8533], ["La", 0.9996, 0.9331, 0.8687], ["O", 0.3163, 0.3813, 0.8493], ["O", 0.9908, 0.9821, 0.7764], ["O", 0.7097, 0.2171, 0.6923], ["O", 0.8705, 0.1638, 0.7413], ["O", 0.6921, 0.6916, 0.681], ["O", 0.8382, 0.6631, 0.9602], ["Ta", 0.8401, 0.3488, 0.6665], ["O", 0.8422, 0.208, 0.6397], ["O", 0.1422, 0.3145, 0.6412], ["O", 0.7136, 0.9549, 0.8039], ["Ta", 0.9607, 0.5899, 0.8304], ["O", 0.8542, 0.5259, 0.6825], ["O", 0.8254, 0.1775, 0.9634], ["O", 0.548, 0.1948, 0.916], ["O", 0.3348, 0.3435, 0.9169], ["O", 0.6936, 0.3652, 0.6412], ["O", 0.0842, 0.7669, 0.8457], ["O", 0.1584, 0.4523, 0.9137], ["La", 0.9886, 0.1939, 0.9271], ["O", 0.2162, 0.1751, 0.7458], ["O", 0.4709, 0.4973, 0.9623], ["O", 0.8004, 0.0095, 0.6858], ["O", 0.0829, 0.1457, 0.6927], ["Ta", 0.665, 0.1767, 0.9433], ["La", 0.342, 0.6383, 0.8074], ["O", 0.7373, 0.7816, 0.7435], ["O", 0.2404, 0.5852, 0.8551], ["O", 0.5263, 0.4926, 0.6384], ["Ta", 0.6578, 0.8363, 0.6715], ["Ta", 0.3141, 0.2709, 0.8791], ["O", 0.8562, 0.9603, 0.9088], ["O", 0.3742, 0.8333, 0.8972], ["O", 0.8425, 0.6636, 0.638], ["O", 0.305, 0.0754, 0.7908], ["La", 0.5911, 0.8578, 0.9136], ["O", 0.9861, 0.8305, 0.6862], ["O", 0.6571, 0.8541, 0.6335], ["O", 0.3147, 0.1244, 0.6424], ["O", 0.6784, 0.3325, 0.9637], ["O", 0.3472, 0.0411, 0.6964], ["O", 0.8237, 0.7873, 0.8428], ["O", 0.1926, 0.7624, 0.6778], ["O", 0.143, 0.7978, 0.9593], ["La", 0.0603, 0.3033, 0.8409], ["O", 0.1041, 0.6576, 0.9051], ["O", 0.3245, 0.5667, 0.7612], ["O", 0.1337, 0.8476, 0.6352], ["O", 0.446, 0.8658, 0.8237], ["La", 0.2304, 0.5596, 0.6723], ["O", 0.5568, 0.9315, 0.732], ["Ta", 0.6942, 0.1183, 0.7284], ["La", 0.1184, 0.3708, 0.7448], ["La", 0.592, 0.4364, 0.9289], ["O", 0.8216, 0.1472, 0.8496], ["O", 0.522, 0.3702, 0.8785], ["La", 0.3244, 0.9737, 0.8343], ["O", 0.693, 0.8285, 0.9594], ["O", 0.0491, 0.5405, 0.7403], ["O", 0.5645, 0.1089, 0.8453], ["O", 0.9819, 0.9917, 0.9594], ["O", 0.9938, 0.8133, 0.9161], ["O", 0.6946, 0.6864, 0.9117], ["O", 0.9918, 0.5072, 0.961], ["La", 0.3268, 0.2576, 0.6998], ["Ta", 0.3081, 0.9637, 0.6598], ["O", 0.4818, 0.7618, 0.6868], ["Ta", 0.9767, 0.6269, 0.935], ["Ta", 0.8453, 0.8258, 0.9363], ["O", 0.9698, 0.0283, 0.6374], ["O", 0.5967, 0.1798, 0.7492]]}, "structure_after_r2scan": {"lattice_angstrom": [[9.567, 5.524, 0.0], [-9.567, 5.524, 0.0], [0.0, 0.0, 46.757]], "sites_fractional": [["Ga", 0.0025, 0.5039, 0.6009], ["Ga", 0.1619, 0.8339, 0.5959], ["Ga", 0.9963, 0.0027, 0.5992], ["Ga", 0.1672, 0.3341, 0.6013], ["Ga", 0.3333, 0.6667, 0.598], ["Ga", 0.3295, 0.1612, 0.6027], ["Ga", 0.4997, 0.5009, 0.6003], ["Ga", 0.6638, 0.8365, 0.5988], ["Ga", 0.4974, 0.996, 0.6001], ["Ga", 0.667, 0.3373, 0.6018], ["Ga", 0.8338, 0.6689, 0.5987], ["Ga", 0.8329, 0.1718, 0.5996], ["N", 0.1641, 0.6675, 0.5853], ["N", 0.3334, 0.0007, 0.5861], ["N", 0.1683, 0.1673, 0.5872], ["N", 0.3334, 0.4961, 0.586], ["N", 0.4991, 0.8352, 0.5849], ["N", 0.4972, 0.33, 0.5882], ["N", 0.666, 0.6689, 0.5866], ["N", 0.83, 0.0043, 0.5858], ["N", 0.663, 0.1681, 0.5878], ["N", 0.8332, 0.5002, 0.5864], ["N", 0.9951, 0.8368, 0.585], ["N", 0.0023, 0.3372, 0.5867], ["Ga", 0.1659, 0.6658, 0.544], ["Ga", 0.3343, 0.0014, 0.5444], ["Ga", 0.1678, 0.1674, 0.5452], ["Ga", 0.3332, 0.4985, 0.5446], ["Ga", 0.4999, 0.834, 0.5439], ["Ga", 0.4993, 0.3322, 0.5456], ["Ga", 0.6663, 0.6669, 0.5446], ["Ga", 0.8329, 0.0008, 0.5443], ["Ga", 0.666, 0.167, 0.5452], ["Ga", 0.8336, 0.4995, 0.5448], ["Ga", 0.9986, 0.8339, 0.5437], ["Ga", 0.001, 0.3344, 0.5449], ["N", 0.0, 0.5, 0.5308], ["N", 0.1667, 0.8333, 0.5308], ["N", 0.0, 0.0, 0.5308], ["N", 0.1667, 0.3333, 0.5308], ["N", 0.3333, 0.6667, 0.5308], ["N", 0.3333, 0.1667, 0.5308], ["N", 0.5, 0.5, 0.5308], ["N", 0.6667, 0.8333, 0.5308], ["N", 0.5, 0.0, 0.5308], ["N", 0.6667, 0.3333, 0.5308], ["N", 0.8333, 0.6667, 0.5308], ["N", 0.8333, 0.1667, 0.5308], ["Ga", 0.0, 0.5, 0.489], ["Ga", 0.1667, 0.8333, 0.489], ["Ga", 0.0, 0.0, 0.489], ["Ga", 0.1667, 0.3333, 0.489], ["Ga", 0.3333, 0.6667, 0.489], ["Ga", 0.3333, 0.1667, 0.489], ["Ga", 0.5, 0.5, 0.489], ["Ga", 0.6667, 0.8333, 0.489], ["Ga", 0.5, 0.0, 0.489], ["Ga", 0.6667, 0.3333, 0.489], ["Ga", 0.8333, 0.6667, 0.489], ["Ga", 0.8333, 0.1667, 0.489], ["N", 0.1667, 0.6667, 0.4753], ["N", 0.3333, 1.0, 0.4753], ["N", 0.1667, 0.1667, 0.4753], ["N", 0.3333, 0.5, 0.4753], ["N", 0.5, 0.8333, 0.4753], ["N", 0.5, 0.3333, 0.4753], ["N", 0.6667, 0.6667, 0.4753], ["N", 0.8333, 1.0, 0.4753], ["N", 0.6667, 0.1667, 0.4753], ["N", 0.8333, 0.5, 0.4753], ["N", 0.0, 0.8333, 0.4753], ["N", 1.0, 0.3333, 0.4753], ["Ga", 0.1667, 0.6667, 0.4334], ["Ga", 0.3333, 1.0, 0.4334], ["Ga", 0.1667, 0.1667, 0.4334], ["Ga", 0.3333, 0.5, 0.4334], ["Ga", 0.5, 0.8333, 0.4334], ["Ga", 0.5, 0.3333, 0.4334], ["Ga", 0.6667, 0.6667, 0.4334], ["Ga", 0.8333, 1.0, 0.4334], ["Ga", 0.6667, 0.1667, 0.4334], ["Ga", 0.8333, 0.5, 0.4334], ["Ga", 0.0, 0.8333, 0.4334], ["Ga", 1.0, 0.3333, 0.4334], ["N", 0.0, 0.5, 0.4197], ["N", 0.1667, 0.8333, 0.4197], ["N", 0.0, 0.0, 0.4197], ["N", 0.1667, 0.3333, 0.4197], ["N", 0.3333, 0.6667, 0.4197], ["N", 0.3333, 0.1667, 0.4197], ["N", 0.5, 0.5, 0.4197], ["N", 0.6667, 0.8333, 0.4197], ["N", 0.5, 0.0, 0.4197], ["N", 0.6667, 0.3333, 0.4197], ["N", 0.8333, 0.6667, 0.4197], ["N", 0.8333, 0.1667, 0.4197], ["Ga", 0.0, 0.5, 0.3779], ["Ga", 0.1667, 0.8333, 0.3779], ["Ga", 0.0, 0.0, 0.3779], ["Ga", 0.1667, 0.3333, 0.3779], ["Ga", 0.3333, 0.6667, 0.3779], ["Ga", 0.3333, 0.1667, 0.3779], ["Ga", 0.5, 0.5, 0.3779], ["Ga", 0.6667, 0.8333, 0.3779], ["Ga", 0.5, 0.0, 0.3779], ["Ga", 0.6667, 0.3333, 0.3779], ["Ga", 0.8333, 0.6667, 0.3779], ["Ga", 0.8333, 0.1667, 0.3779], ["N", 0.1667, 0.6667, 0.3642], ["N", 0.3333, 1.0, 0.3642], ["N", 0.1667, 0.1667, 0.3642], ["N", 0.3333, 0.5, 0.3642], ["N", 0.5, 0.8333, 0.3642], ["N", 0.5, 0.3333, 0.3642], ["N", 0.6667, 0.6667, 0.3642], ["N", 0.8333, 1.0, 0.3642], ["N", 0.6667, 0.1667, 0.3642], ["N", 0.8333, 0.5, 0.3642], ["N", 0.0, 0.8333, 0.3642], ["N", 1.0, 0.3333, 0.3642], ["H", 0.3333, 1.0, 0.3424], ["H", 0.1667, 0.1667, 0.3424], ["H", 0.3333, 0.5, 0.3424], ["H", 0.5, 0.8333, 0.3424], ["H", 0.6667, 0.6667, 0.3424], ["H", 0.6667, 0.1667, 0.3424], ["H", 0.8333, 0.5, 0.3424], ["H", 0.0, 0.8333, 0.3424], ["H", 1.0, 0.3333, 0.3424], ["Ga", 0.0026, 0.5005, 0.0002], ["Ga", 0.1656, 0.8292, 0.9987], ["Ga", 0.0024, 0.0017, 0.9992], ["Ga", 0.1687, 0.3334, 0.0021], ["Ga", 0.3336, 0.6664, 0.0005], ["Ga", 0.335, 0.1642, 0.9978], ["Ga", 0.4993, 0.5016, 0.0016], ["Ga", 0.6725, 0.8347, 0.9982], ["Ga", 0.5021, 0.9984, 0.9998], ["Ga", 0.6694, 0.3357, 0.0034], ["Ga", 0.8365, 0.6668, 0.0005], ["Ga", 0.8363, 0.1674, 0.0022], ["N", 0.1685, 0.6662, 0.0141], ["N", 0.3345, 0.996, 0.0128], ["N", 0.1696, 0.166, 0.0133], ["N", 0.334, 0.5011, 0.0151], ["N", 0.5045, 0.8332, 0.0125], ["N", 0.4996, 0.3335, 0.0137], ["N", 0.6695, 0.6674, 0.0134], ["N", 0.8354, 1.0, 0.014], ["N", 0.6659, 0.1651, 0.0145], ["N", 0.8372, 0.5024, 0.0146], ["N", 0.0021, 0.8347, 0.0134], ["N", 0.0025, 0.3352, 0.0145], ["Ga", 0.167, 0.667, 0.0554], ["Ga", 0.3332, 0.9992, 0.0547], ["Ga", 0.1671, 0.1659, 0.0551], ["Ga", 0.3333, 0.5004, 0.0561], ["Ga", 0.5011, 0.8335, 0.0549], ["Ga", 0.4987, 0.3328, 0.0554], ["Ga", 0.6674, 0.6673, 0.0552], ["Ga", 0.8337, 0.9993, 0.0554], ["Ga", 0.666, 0.1656, 0.056], ["Ga", 0.8346, 0.5012, 0.056], ["Ga", 0.0008, 0.8339, 0.0551], ["Ga", 0.0005, 0.3342, 0.0559], ["N", 0.0, 0.5, 0.0692], ["N", 0.1667, 0.8333, 0.0692], ["N", 0.0, 0.0, 0.0692], ["N", 0.1667, 0.3333, 0.0692], ["N", 0.3333, 0.6667, 0.0692], ["N", 0.3333, 0.1667, 0.0692], ["N", 0.5, 0.5, 0.0692], ["N", 0.6667, 0.8333, 0.0692], ["N", 0.5, 0.0, 0.0692], ["N", 0.6667, 0.3333, 0.0692], ["N", 0.8333, 0.6667, 0.0692], ["N", 0.8333, 0.1667, 0.0692], ["Ga", 0.0, 0.5, 0.1111], ["Ga", 0.1667, 0.8333, 0.1111], ["Ga", 0.0, 0.0, 0.1111], ["Ga", 0.1667, 0.3333, 0.1111], ["Ga", 0.3333, 0.6667, 0.1111], ["Ga", 0.3333, 0.1667, 0.1111], ["Ga", 0.5, 0.5, 0.1111], ["Ga", 0.6667, 0.8333, 0.1111], ["Ga", 0.5, 0.0, 0.1111], ["Ga", 0.6667, 0.3333, 0.1111], ["Ga", 0.8333, 0.6667, 0.1111], ["Ga", 0.8333, 0.1667, 0.1111], ["N", 0.1667, 0.6667, 0.1248], ["N", 0.3333, 1.0, 0.1248], ["N", 0.1667, 0.1667, 0.1248], ["N", 0.3333, 0.5, 0.1248], ["N", 0.5, 0.8333, 0.1248], ["N", 0.5, 0.3333, 0.1248], ["N", 0.6667, 0.6667, 0.1248], ["N", 0.8333, 1.0, 0.1248], ["N", 0.6667, 0.1667, 0.1248], ["N", 0.8333, 0.5, 0.1248], ["N", 0.0, 0.8333, 0.1248], ["N", 1.0, 0.3333, 0.1248], ["Ga", 0.1667, 0.6667, 0.1666], ["Ga", 0.3333, 1.0, 0.1666], ["Ga", 0.1667, 0.1667, 0.1666], ["Ga", 0.3333, 0.5, 0.1666], ["Ga", 0.5, 0.8333, 0.1666], ["Ga", 0.5, 0.3333, 0.1666], ["Ga", 0.6667, 0.6667, 0.1666], ["Ga", 0.8333, 1.0, 0.1666], ["Ga", 0.6667, 0.1667, 0.1666], ["Ga", 0.8333, 0.5, 0.1666], ["Ga", 0.0, 0.8333, 0.1666], ["Ga", 1.0, 0.3333, 0.1666], ["N", 0.0, 0.5, 0.1803], ["N", 0.1667, 0.8333, 0.1803], ["N", 0.0, 0.0, 0.1803], ["N", 0.1667, 0.3333, 0.1803], ["N", 0.3333, 0.6667, 0.1803], ["N", 0.3333, 0.1667, 0.1803], ["N", 0.5, 0.5, 0.1803], ["N", 0.6667, 0.8333, 0.1803], ["N", 0.5, 0.0, 0.1803], ["N", 0.6667, 0.3333, 0.1803], ["N", 0.8333, 0.6667, 0.1803], ["N", 0.8333, 0.1667, 0.1803], ["Ga", 0.0, 0.5, 0.2222], ["Ga", 0.1667, 0.8333, 0.2222], ["Ga", 0.0, 0.0, 0.2222], ["Ga", 0.1667, 0.3333, 0.2222], ["Ga", 0.3333, 0.6667, 0.2222], ["Ga", 0.3333, 0.1667, 0.2222], ["Ga", 0.5, 0.5, 0.2222], ["Ga", 0.6667, 0.8333, 0.2222], ["Ga", 0.5, 0.0, 0.2222], ["Ga", 0.6667, 0.3333, 0.2222], ["Ga", 0.8333, 0.6667, 0.2222], ["Ga", 0.8333, 0.1667, 0.2222], ["N", 0.1667, 0.6667, 0.2359], ["N", 0.3333, 1.0, 0.2359], ["N", 0.1667, 0.1667, 0.2359], ["N", 0.3333, 0.5, 0.2359], ["N", 0.5, 0.8333, 0.2359], ["N", 0.5, 0.3333, 0.2359], ["N", 0.6667, 0.6667, 0.2359], ["N", 0.8333, 1.0, 0.2359], ["N", 0.6667, 0.1667, 0.2359], ["N", 0.8333, 0.5, 0.2359], ["N", 0.0, 0.8333, 0.2359], ["N", 1.0, 0.3333, 0.2359], ["H", 0.3333, 1.0, 0.2577], ["H", 0.1667, 0.1667, 0.2577], ["H", 0.3333, 0.5, 0.2577], ["H", 0.5, 0.8333, 0.2577], ["H", 0.6667, 0.6667, 0.2577], ["H", 0.6667, 0.1667, 0.2577], ["H", 0.8333, 0.5, 0.2577], ["H", 0.0, 0.8333, 0.2577], ["H", 1.0, 0.3333, 0.2577], ["O", 0.4273, 0.6352, 0.9078], ["O", 0.3427, 0.1461, 0.9598], ["O", 0.6428, 0.867, 0.8638], ["La", 0.9742, 0.9409, 0.7278], ["Ta", 0.6776, 0.5312, 0.6645], ["Ta", 0.0136, 0.7055, 0.6645], ["O", 0.5743, 0.4395, 0.6964], ["O", 0.1096, 0.8247, 0.7433], ["La", 0.7471, 0.3186, 0.8705], ["La", 0.6297, 0.613, 0.8572], ["Ta", 0.9943, 0.1657, 0.6626], ["O", 0.1226, 0.2032, 0.882], ["O", 0.776, 0.1744, 0.911], ["O", 0.7948, 0.5237, 0.8402], ["O", 0.301, 0.425, 0.7074], ["O", 0.0992, 0.5589, 0.8017], ["O", 0.8363, 0.5025, 0.9135], ["O", 0.3337, 0.6532, 0.6352], ["O", 0.1564, 0.0857, 0.8284], ["Ta", 0.0959, 0.6748, 0.7655], ["Ta", 0.6709, 0.0015, 0.8358], ["O", 0.5755, 0.6455, 0.8123], ["O", 0.9943, 0.3377, 0.6838], ["La", 0.5309, 0.6169, 0.7295], ["La", 0.8, 0.7916, 0.7947], ["La", 0.3702, 0.9964, 0.7489], ["O", 0.47, 0.9755, 0.6402], ["O", 0.3342, 0.6505, 0.9612], ["O", 0.1677, 0.2906, 0.7918], ["O", 0.53, 0.0098, 0.9581], ["O", 0.2928, 0.0875, 0.8803], ["O", 0.1758, 0.3462, 0.9625], ["Ta", 0.271, 0.6488, 0.8908], ["Ta", 0.3211, 0.4978, 0.9408], ["La", 0.3063, 0.9857, 0.9281], ["O", 0.2899, 0.7855, 0.7727], ["O", 0.9506, 0.6661, 0.7914], ["O", 0.0039, 0.5187, 0.641], ["Ta", 0.1876, 0.1287, 0.7888], ["O", 0.983, 0.457, 0.8531], ["La", 0.0176, 0.9451, 0.8693], ["O", 0.3366, 0.3896, 0.8492], ["O", 0.0176, 0.9849, 0.7771], ["O", 0.7211, 0.226, 0.6929], ["O", 0.9017, 0.1487, 0.7388], ["O", 0.7124, 0.7127, 0.6814], ["O", 0.8454, 0.6698, 0.96], ["Ta", 0.8453, 0.3511, 0.6658], ["O", 0.8457, 0.2137, 0.6389], ["O", 0.151, 0.318, 0.6411], ["O", 0.7417, 0.9694, 0.8032], ["Ta", 0.9858, 0.6025, 0.8298], ["O", 0.8591, 0.5299, 0.6825], ["O", 0.8327, 0.1808, 0.9634], ["O", 0.5578, 0.2021, 0.9161], ["O", 0.3528, 0.3594, 0.9165], ["O", 0.6941, 0.3695, 0.6422], ["O", 0.1083, 0.7761, 0.846], ["O", 0.1721, 0.4636, 0.9123], ["La", 0.0001, 0.2057, 0.9262], ["O", 0.2447, 0.1618, 0.7448], ["O", 0.4792, 0.5056, 0.9623], ["O", 0.8147, 0.0329, 0.6834], ["O", 0.0921, 0.1395, 0.6915], ["Ta", 0.6741, 0.1848, 0.9432], ["La", 0.374, 0.6574, 0.8052], ["O", 0.7604, 0.7681, 0.7445], ["O", 0.2676, 0.5997, 0.8536], ["O", 0.5357, 0.5005, 0.6393], ["Ta", 0.6495, 0.8419, 0.6764], ["Ta", 0.3323, 0.2806, 0.8795], ["O", 0.8703, 0.9717, 0.9089], ["O", 0.389, 0.8482, 0.8951], ["O", 0.8496, 0.6687, 0.6383], ["O", 0.3381, 0.084, 0.7915], ["La", 0.6073, 0.8725, 0.912], ["O", 0.0033, 0.8325, 0.6859], ["O", 0.6518, 0.8555, 0.6375], ["O", 0.3206, 0.1209, 0.6428], ["O", 0.6864, 0.3392, 0.9639], ["O", 0.363, 0.0372, 0.6956], ["O", 0.8447, 0.7954, 0.8436], ["O", 0.202, 0.7593, 0.6773], ["O", 0.1508, 0.8047, 0.9598], ["La", 0.0874, 0.3214, 0.8403], ["O", 0.1231, 0.6713, 0.9061], ["O", 0.3596, 0.5605, 0.76], ["O", 0.1415, 0.8461, 0.6349], ["O", 0.4707, 0.8839, 0.822], ["La", 0.2346, 0.5491, 0.6731], ["O", 0.6144, 0.9105, 0.7166], ["Ta", 0.7316, 0.1035, 0.7225], ["La", 0.1402, 0.3697, 0.7458], ["La", 0.6061, 0.4483, 0.9289], ["O", 0.847, 0.1616, 0.8491], ["O", 0.5408, 0.3791, 0.8788], ["La", 0.3485, 0.9886, 0.8367], ["O", 0.7006, 0.8352, 0.9592], ["O", 0.0678, 0.5367, 0.7396], ["O", 0.5903, 0.1258, 0.8447], ["O", 0.9886, 0.9988, 0.9599], ["O", 0.0047, 0.8214, 0.9166], ["O", 0.7052, 0.6977, 0.9115], ["O", 0.9987, 0.5148, 0.9612], ["La", 0.3346, 0.2468, 0.6958], ["Ta", 0.317, 0.9574, 0.6595], ["O", 0.4687, 0.707, 0.687], ["Ta", 0.9906, 0.6378, 0.9349], ["Ta", 0.8553, 0.8354, 0.9364], ["O", 0.9766, 0.03, 0.6371], ["O", 0.6169, 0.1223, 0.7481]]}, "definitions": "The barrier for holes is the channel's valence edge less the insulator's, and that for electrons is the insulator's conduction edge less the channel's. By our own rule, the glass's valence edge passes over one filled level for every 20 anions, which in oxides usually puts it 0.2 to 0.7 eV under the highest, and with nitrogen can put it further. Its conduction edge passes over up to as many empty levels that are spread over fewer than ten atoms.", "run_times": ["r²SCAN and HSE06 on the channel's crystal (4 atoms): 11 s on 16 vCPUs (Intel Xeon).", "melt, quench and vibrations of the glass with PET-MAD, 6 runs (96 atoms): 707 to 2,110 s each on 4 vCPUs (AMD EPYC, Intel Xeon).", "r²SCAN relaxation of the glass in the DFT code, 6 runs (96 atoms): 249 to 568 s each on 16 vCPUs (AMD EPYC).", "levels of the glass in the DFT code, once with HSE06 and twice with dielectric-dependent PBE0, 6 runs (96 atoms): 239 to 573 s each on 16 vCPUs (AMD EPYC, Intel Xeon).", "melt and quench of the insulator on the channel with PET-MAD, 10 runs (279 atoms): 656 to 1,798 s each on 16 vCPUs (AMD EPYC, Intel Xeon).", "r²SCAN relaxation of the stack in the DFT code, 10 runs (369 atoms): 472 to 1,297 s each on 16 vCPUs (AMD EPYC, Intel Xeon)."]}